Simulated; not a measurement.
{"formula": "BaPr2CoS5", "space_group": "I4/mcm", "property": "band gap and magnetic moments under pressure", "method": {"name": "r²SCAN, from cells of slightly less and more volume with the shape and atoms relaxed, at 0 K", "program": "our DFT code", "known_error": "In our tests of r²SCAN on nine mostly stiff crystals without moments, the gap's dE/d ln V was on average 1.0 eV from the measured one and its dE/dP 7 meV per GPa, though a soft crystal's error per GPa can be many times that, and those tests say nothing of a magnet's slopes; none of those tests used our PAW files with 4f in the core."}, "notes": ["With 4f held in the core, the band edges are those of the other electrons, and the real crystal may have a 4f level between them.", "The remaining notes are on the crystal's structure and ground state.", "Pr is calculated as trivalent, with its 4f electrons held in the core, so their moment and levels are left out. Its PAW file is pslibrary's, regenerated with an added f projector that was set by agreement with VASP.", "r²SCAN can choose the wrong magnetic order, or give one to a crystal that really has none."], "caution": "The crystal's structure or ground state is in some doubt; see the notes after the results.", "structure": {"cell": {"a": 7.923, "c": 13.589}, "sites": [["Ba", "4a", 0, 0, 0.25], ["Pr", "8h", 0.1631, 0.6631, 0], ["Co", "4b", 0, 0.5, 0.25], ["S", "4c", 0, 0, 0], ["S", "16l", 0.1464, 0.6464, 0.3637]], "relaxed_in": "r²SCAN", "starting_structure": "a measured one from the Crystallography Open Database"}, "values": {"gap_slope_with_pressure_meV_per_GPa": -35.7, "gap_slope_with_log_volume_eV": 2.34, "least_direct_gap_slope_with_log_volume_eV": 1.9, "log_moment_slope_with_log_volume": 0.14, "hydrostatic_bulk_modulus_GPa": 65.7}, "ground_state": {"method": "r²SCAN", "program": "our DFT code", "energy_above_hull_meV_per_atom": 0, "band_gap_eV": 1.09, "magnetic_order_without_4f_moments": "antiferromagnetic"}, "notes_on_the_results": {"notes": ["With 2% less and more volume (steps of 0.02 in ln V), and the shape and atoms relaxed, in the same magnetic order, the pressure changes by +1.36 and −1.27 GPa, which is a bulk modulus of 65.7 GPa. Each 1% of volume changes a by 0.34% and c by 0.32%.", "The r²SCAN gap changes by −47 meV when squeezed and by +46 meV when stretched, so dE/d ln V is 2.34 eV and dE/dP is −35.7 meV per GPa.", "The least direct gap changes by −39 meV when squeezed and by +37 meV when stretched, so its dE/d ln V is 1.90 eV and its dE/dP is −29.0 meV per GPa.", "The integral of the spin density's size, which is 0.33 μB per atom, changes by −0.30% when squeezed and by +0.27% when stretched, so d ln m/d ln V is 0.14.", "The remaining notes are on the crystal's structure and ground state.", "Without a U, the gap in r²SCAN of a compound with moments on an open d shell can be several times too narrow."]}, "run_times": {"this_property": ["Our DFT code, r²SCAN relaxation in a fixed cell, 5 runs (18 atoms, 5×5×5 k-mesh, spin-polarised): from 23 s (2 steps) to 57 s (4 steps) on 16 vCPUs (AMD EPYC), summing to 3.0 min.", "Our DFT code, r²SCAN single point with band energies, 3 runs (18 atoms, 5×5×5 k-mesh, bands at 34 k-points, spin-polarised): 30 to 35 s each on 16 vCPUs (AMD EPYC), summing to 95 s.", "Together these used 74 vCPU-minutes."]}}